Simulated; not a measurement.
{"material": "amorphous Si₂₈Te₆₅Se₇", "family": "selector and phase-change alloys", "design": {"base": "Te", "second": "Se", "second_percent": 7, "third": "Si", "third_percent": 28, "fourth": null, "fourth_percent": 0}, "nominal_atomic_percent": {"Se": 7.0, "Si": 28.0, "Te": 65.0}, "method": "One cell of this glass, which learned potentials quenched from the melt and DFT then relaxed. One cell's values scatter about the glass's. The melts were cooled under a load, which was chosen to bring six trial glasses near their measured densities. So fast a quench leaves more disorder than a real glass has, and the composition may really crystallise or unmix. VASP then calculated the cells in r²SCAN+rVV10 at one k-point, without spin. A cell counts as relaxed if no force is over 0.15 eV/Å. A learned potential proposes how the ions follow a strain or a field, and directions in which it slides are pinned. That can leave one cell's modulus a fifth too high. The moduli are Voigt's averages, an upper bound. Neighbours are counted within 0.4 Å of the sum of their covalent radii but not across four-membered rings, and their means are over the atoms. The mean bond length averages each kind of bond's median. The formation energy is from the elements' crystals and molecules, whose runs had their own cutoff and k-meshes, with no correction. The electrons' responses are plain r²SCAN's. The spectrum is of independent electrons on a finer mesh, with the empty bands raised by HSE06's shift. Tauc's line is fitted where α is 100,000 to 400,000 per cm. The index is at 1550 nm, from that spectrum alone. The index leaves out the defects' absorption, below the Tauc gap or under 0.25 eV in r²SCAN. A nearly gapless cell's index can be a fifth from the others'.", "check_against_measurements": {"summary": "Against measurements on chalcogenide films and glasses, this method's mean error, and its root-mean-square error in a change, were: density 3% low and 4% (32 cases, and 1 with no value); Young's modulus 14% low and 20% (32 cases); index 7% high and 11% (18 cases); dielectric constant κ 4% high and 24% (8 cases, and 2 with no value); Tauc gap 22% low and 29% (27 cases). Over amorphous materials of all sorts, they were 1% high and 2% for 50 bond lengths, and 1% high and 13% for 53 coordination numbers. Between like materials the Tauc gap did no better than predicting no change. There were too few cases to judge dielectric constant κ. No formation energy or thermal conductivity was compared.", "properties": {"density": {"bar": "met", "least_change_taken_as_resolved": "10%"}, "Young's modulus": {"bar": "missed, with an error in a change of 20%, against a bar of 13% and 44% for predicting no change", "least_change_taken_as_resolved": "22%"}, "refractive index": {"bar": "missed, with an error in a change of 11%, against a bar of 3.5% and 22% for predicting no change", "least_change_taken_as_resolved": "13%"}, "mean bond length": {"bar": "missed, with an error in a change of 2.7% among films, against a bar of 2% and 22% for predicting no change", "least_change_taken_as_resolved": "4%"}, "mean coordination number": {"bar": "missed, with an error in a change of 13% (15% among films), against a bar of 10% and 69% for predicting no change", "least_change_taken_as_resolved": "17%"}}, "failed": {"Tauc gap, between like materials": "an error in a change of 29%, against a bar of 9% and 24% for predicting no change"}}, "atoms_in_the_cell": {"Se": 7, "Si": 28, "Te": 65}, "density_g_per_cm3": 4.479, "youngs_modulus_gpa": 14.696, "mean_coordination": 2.62, "mean_bond_length_angstrom": 2.548, "formation_energy_ev_per_atom": -0.016, "bulk_modulus_gpa": 11.863, "shear_modulus_gpa": 5.681, "failures": [], "structure_from_the_learned_potential": {"cubic_cell_side_angstrom": 15.262, "positions_angstrom": {"Se": [[14.43, 7.717, 14.451], [14.14, 12.257, 5.213], [15.182, 11.783, 8.641], [6.294, 9.251, 5.062], [1.997, 5.516, 13.27], [12.673, 0.193, 12.704], [1.738, 7.293, 1.512]], "Si": [[8.043, 5.834, 1.848], [9.225, 12.066, 2.386], [11.287, 7.8, 10.454], [9.41, 13.401, 7.432], [5.547, 3.949, 14.733], [7.495, 13.307, 8.786], [0.0, 10.765, 6.555], [7.014, 9.286, 2.857], [3.064, 5.583, 6.994], [2.399, 11.898, 4.022], [14.705, 7.325, 1.439], [11.112, 14.823, 0.746], [14.151, 9.84, 9.289], [2.013, 3.887, 14.903], [1.442, 7.395, 14.502], [8.891, 12.268, 0.094], [1.165, 2.719, 6.49], [5.846, 6.493, 9.174], [1.705, 10.21, 11.778], [11.636, 2.099, 13.533], [7.299, 11.238, 5.621], [2.116, 13.824, 12.425], [0.198, 12.426, 3.336], [1.482, 0.182, 4.629], [10.659, 5.389, 3.474], [2.646, 1.981, 13.675], [5.915, 11.171, 2.005], [12.07, 4.162, 10.598]], "Te": [[7.682, 3.447, 0.854], [9.311, 2.28, 12.54], [6.865, 0.423, 9.306], [3.406, 13.887, 5.143], [9.6, 7.132, 8.674], [8.188, 11.956, 10.785], [12.504, 2.035, 7.032], [13.954, 8.695, 7.067], [2.649, 3.516, 8.364], [2.229, 9.994, 5.665], [0.216, 12.143, 12.461], [2.401, 2.473, 4.304], [0.288, 0.378, 6.887], [4.344, 12.639, 12.219], [7.319, 8.493, 9.522], [15.142, 3.17, 0.646], [13.523, 9.088, 2.801], [13.954, 5.135, 2.478], [9.523, 9.589, 2.759], [8.916, 8.953, 13.49], [10.118, 13.893, 11.247], [2.161, 0.101, 10.415], [0.049, 14.835, 2.664], [6.582, 11.443, 14.842], [5.76, 12.066, 7.423], [9.704, 11.132, 6.35], [3.008, 9.195, 13.68], [5.798, 4.62, 10.872], [0.296, 8.383, 10.824], [12.338, 6.788, 4.617], [12.996, 13.754, 14.716], [2.03, 14.999, 14.652], [9.552, 4.18, 10.444], [4.995, 0.203, 1.717], [3.621, 7.483, 8.59], [6.48, 1.955, 3.055], [6.121, 7.419, 1.386], [3.857, 4.336, 1.268], [8.845, 14.742, 14.925], [10.861, 7.14, 12.852], [11.863, 10.259, 10.283], [13.191, 2.084, 9.74], [8.339, 5.995, 4.313], [14.524, 4.338, 6.251], [5.013, 5.308, 5.423], [9.057, 15.142, 5.62], [5.16, 1.937, 13.265], [3.452, 11.065, 10.149], [11.599, 2.03, 0.824], [10.431, 5.997, 1.021], [11.473, 13.816, 8.816], [12.976, 6.192, 9.403], [1.172, 2.314, 11.674], [14.819, 11.162, 1.269], [3.413, 11.137, 1.807], [6.211, 5.955, 13.323], [10.705, 11.066, 14.119], [7.029, 12.95, 3.539], [10.199, 3.642, 6.775], [10.719, 2.917, 4.092], [11.18, 13.564, 2.985], [6.659, 4.712, 7.563], [1.302, 6.126, 5.316], [13.012, 4.139, 12.947], [6.642, 0.885, 6.595]]}}, "structure_relaxed_by_dft": {"cubic_cell_side_angstrom": 15.285, "positions_angstrom": {"Se": [[14.387, 7.604, 14.658], [14.209, 12.24, 5.203], [15.166, 11.828, 8.717], [6.325, 9.295, 5.047], [2.04, 5.595, 13.347], [12.919, 0.18, 12.713], [1.761, 7.218, 1.61]], "Si": [[8.213, 5.901, 1.789], [9.28, 12.104, 2.331], [11.239, 7.797, 10.497], [9.369, 13.465, 7.458], [5.702, 4.068, 14.749], [7.477, 13.473, 8.844], [0.087, 10.871, 6.628], [7.094, 9.334, 2.849], [3.158, 5.445, 6.975], [2.431, 11.967, 3.911], [14.743, 7.199, 1.621], [11.101, 14.87, 0.702], [14.213, 9.825, 9.345], [2.109, 3.933, 14.951], [1.385, 7.387, 14.644], [8.872, 12.318, 0.048], [1.141, 2.639, 6.442], [5.779, 6.428, 9.223], [1.7, 10.228, 11.868], [11.743, 2.049, 13.488], [7.285, 11.286, 5.662], [2.006, 13.962, 12.281], [0.181, 12.341, 3.266], [1.235, 0.292, 4.394], [10.76, 5.416, 3.626], [2.766, 2.08, 13.627], [5.991, 11.218, 2.03], [12.101, 4.154, 10.616]], "Te": [[7.893, 3.694, 0.621], [9.464, 2.048, 12.348], [6.768, 0.485, 9.33], [3.471, 14.227, 4.637], [9.479, 7.218, 8.757], [8.226, 11.933, 10.721], [12.479, 2.064, 7.118], [14.323, 8.654, 7.118], [3.044, 3.121, 8.007], [2.468, 10.416, 5.877], [0.19, 12.195, 12.398], [1.937, 2.635, 4.039], [0.297, 0.245, 6.738], [4.245, 12.788, 12.174], [7.158, 8.507, 9.578], [15.194, 3.229, 0.566], [13.58, 8.94, 3.033], [14.07, 4.969, 2.635], [9.611, 9.653, 2.79], [8.83, 8.922, 13.555], [10.219, 13.772, 11.2], [1.851, 0.233, 10.288], [15.172, 14.708, 2.475], [6.528, 11.545, 14.863], [5.743, 12.236, 7.392], [9.666, 11.152, 6.445], [2.91, 9.251, 13.846], [5.828, 4.561, 10.914], [0.265, 8.394, 10.983], [12.521, 6.693, 4.807], [12.906, 13.732, 14.666], [1.943, 15.137, 14.501], [9.586, 4.143, 10.443], [4.475, 0.056, 2.236], [3.447, 7.245, 8.74], [6.157, 1.815, 3.508], [6.278, 7.479, 1.354], [3.987, 4.286, 1.293], [8.805, 14.808, 14.971], [10.78, 7.126, 12.895], [11.883, 10.237, 10.219], [13.309, 2.108, 9.799], [8.415, 6.082, 4.296], [14.536, 4.296, 6.469], [5.087, 5.476, 5.394], [8.973, 15.128, 5.598], [5.303, 1.892, 13.5], [3.508, 10.969, 10.246], [11.694, 2.019, 0.757], [10.693, 6.109, 1.205], [11.511, 13.783, 8.735], [12.954, 6.22, 9.423], [1.371, 2.592, 11.611], [14.871, 10.942, 1.308], [3.474, 11.067, 1.804], [5.981, 6.103, 13.228], [10.632, 11.047, 14.09], [7.128, 12.983, 3.578], [10.097, 3.536, 6.886], [10.703, 2.915, 4.201], [11.261, 13.561, 2.9], [6.693, 4.778, 7.524], [1.348, 5.975, 5.359], [13.028, 4.166, 12.973], [6.503, 1.002, 6.29]]}}, "run_times": ["melt and quench on a learned NEP in LAMMPS, and an anneal on PET-MAD-S 1.6, 6 runs (100 atoms): 985 to 1,109 s each on 4 vCPUs (AMD EPYC).", "r²SCAN+rVV10 relaxation in VASP, 6 runs (100 atoms): 670 to 1,442 s each on 16 vCPUs (AMD EPYC, Intel Xeon).", "r²SCAN response to a field in VASP, 4 runs (100 atoms): 1,415 to 3,661 s each on 16 vCPUs (AMD EPYC, Intel Xeon).", "r²SCAN+rVV10 force constants in VASP, 4 runs (100 atoms): 717 to 984 s each on 16 vCPUs (AMD EPYC, Intel Xeon).", "r²SCAN+rVV10 elastic constants in VASP, 6 runs (100 atoms): 938 to 1,477 s each on 16 vCPUs (AMD EPYC, Intel Xeon).", "HSE06 levels in VASP, 4 runs (100 atoms): 191 to 285 s each on 16 vCPUs (AMD EPYC, Intel Xeon).", "r²SCAN optical spectrum in VASP, 4 runs (100 atoms): 469 to 1,209 s each on 16 vCPUs (AMD EPYC, Intel Xeon)."]}